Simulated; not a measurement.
{"formula": "LiYCr2O8", "space_group": "I-4m2", "property": "band gap", "method": {"name": "HSE06, without phonons or spin–orbit coupling, but for the values that name the coupling", "program": "dft", "known_error": "We have no test on chromates, and in our tests on 35 oxides of other early transition metals with wide gaps, HSE06 lay 1.0 eV above the measured edge of absorption on average."}, "notes": ["The chromate ion also absorbs light below this gap, by an excitation within the ion, so the gap is no edge of absorption."], "values": {"band_gap_eV": 3.45, "gap_type": "direct", "valence_top_at": "Γ", "conduction_bottom_at": "Γ", "least_direct_gap_eV": 3.45, "band_gap_with_spin_orbit_eV": 3.45}, "structure": {"cell": {"a": 7.042, "c": 6.145}, "sites": [["Li", "2a", 0, 0, 0], ["Y", "2c", 0, 0.5, 0.25], ["Cr", "2b", 0, 0, 0.5], ["Cr", "2d", 0, 0.5, 0.75], ["O", "8i", 0.1863, 0, 0.6584], ["O", "8i", 0.3172, 0, 0.0838]], "relaxed_in": "r²SCAN", "starting_structure": "a calculated one, made by putting other elements into a structure from the Materials Project or the Crystallography Open Database and relaxing it with the learned potential PET-OMat"}, "ground_state": {"method": "r²SCAN", "program": "dft", "energy_above_hull_meV_per_atom": 3, "band_gap_eV": 2.39, "magnetic_order": "none"}, "notes_on_the_results": {"notes": ["Spin–orbit coupling doesn't change the gap in r²SCAN on this structure, and so is taken not to change HSE06's."]}, "run_times": {"this_property": ["HSE06 single point (12 atoms, 4×4×4 k-mesh): 10 s on 16 vCPUs (AMD EPYC).", "r²SCAN+SOC single point with band energies (12 atoms, 4×4×4 k-mesh, with a search for the band edges over many further k-points): 13 s on 16 vCPUs (AMD EPYC).", "Together these used 6.1 vCPU-minutes.", "Of these, the runs added for a study of the band edges with spin–orbit coupling (methods run: r²SCAN+SOC) used 3.5 vCPU-minutes.", "A calculation may also rest on runs that weren't added for it."]}}